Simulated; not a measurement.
{"formula": "ZnSiP2", "space_group": "I-42d", "property": "relaxed structure and ground state", "method": {"name": "r²SCAN+D4", "program": "dft", "in_general": "The crystal is relaxed with density functional theory in a plane-wave PAW code, using r²SCAN+D4, with spin. That is r²SCAN, a meta-GGA functional, with the D4 correction for dispersion forces. DFT starts from a learned potential's guess (PET-MAD or PET-OMat) where that lies near the starting structure, and from the starting structure too where the guess goes far. A few collinear magnetic orders are tried wherever a moment survives, and the relaxation keeps the starting symmetry unless such an order lowers it. All this is at 0 K, for perfectly ordered crystals, without zero-point energy, spin–orbit coupling or a Hubbard U. D4 adds an attraction between pairs of atoms, whose strength goes by their elements, their numbers of neighbours and their estimated charges, and a term for triples. For many elements the pairs' strength can change abruptly with the number of neighbours, which put steps of up to 40 meV per atom in the energies of their measured crystals as we scaled the cells. Such steps turned up with Be, Na, Mg, K, Ca, Cr, Mn, Fe, Co, Ni, Rb, Sr, Tc, Ru, Pd, In, Sn, Cs, Ba, Eu, Re, Os, Tl and Pb, though seldom with some of them. Smaller ones, of up to about 7 meV per atom, also turned up with some of the other elements, most often Mo and W."}, "structure": {"cell": {"a": 5.357, "c": 10.433}, "sites": [["Zn", "4a", 0, 0, 0], ["Si", "4b", 0, 0, 0.5], ["P", "8d", 0.2665, 0.25, 0.125]], "relaxed_in": "r²SCAN+D4", "starting_structure": "a calculated one from the Open Quantum Materials Database", "before_relaxation": {"space_group": "I-42d", "cell": {"a": 5.412, "c": 10.493}, "sites": [["Zn", "4a", 0, 0, 0], ["Si", "4b", 0, 0, 0.5], ["P", "8d", 0.2675, 0.25, 0.125]]}}, "values": {"volume_Å3_per_atom": 18.71, "density_g_per_cm3": 3.45, "formation_energy_eV_per_atom": -0.406, "band_gap_eV": 1.53, "least_direct_gap_eV": 1.53, "magnetic_order": "none"}, "notes_on_the_results": {"notes": ["Relaxed ZnSiP₂: space group I-42d, 8 atoms in the primitive cell, 18.71 Å³ per atom, 3.45 g/cm³", "Neighbours: Zn has 4 P at 2.35 Å [ZnP₄ tetrahedron]. Si has 4 P at 2.25 Å [SiP₄ tetrahedron]. P has 2 Si at 2.25 Å and 2 Zn at 2.35 Å. The shortest Zn–Zn distance is 3.74 Å, Zn–Si 3.74 Å and Si–Si 3.74 Å.", "Formation energy: −0.406 eV per atom, from hcp Zn (space group P6_3/mmc), Si (space group Fd-3m) and black P (space group Cmce; measured enthalpies start from red P or else from white P, which lies higher).", "Magnetism: no moments survive from a start with parallel spins.", "Band gap (r²SCAN+D4): 1.53 eV, direct, at Γ."]}, "run_times": {"this_calculation": ["r²SCAN+D4 single point, 2 runs (8 atoms): 4 s (245 k-points) and 8 s (75 k-points, spin-polarised) on 4 vCPUs (AMD EPYC).", "r²SCAN+D4 relaxation (8 atoms, 75 k-points, 4 steps): 11 s on 4 vCPUs (AMD EPYC).", "r²SCAN+D4 single point with band energies, 2 runs (8 atoms, 75 k-points): 3 s (bands at 11 k-points) and 6 s (bands at 61 k-points) on 4 vCPUs (AMD EPYC).", "Together these used 2.1 vCPU-minutes."]}}